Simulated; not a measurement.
{"formula": "Ga2O3", "space_group": "R-3c", "property": "refractive index and optical absorption", "method": {"name": "r²SCAN by independent particles, moved to HSE06's gap, without excitons, local fields, phonons or spin–orbit coupling", "program": "dft", "known_error": "In our tests on 54 crystals with direct gaps over 1.2 eV, it missed the refractive index measured below the gap by 3% on average, while Abbe numbers were about a quarter too high, and absorption near the edge was often only half the measured."}, "notes": ["The remaining notes are on the crystal's structure and ground state.", "The measured crystal that matches it was made under high pressure, and may be only metastable at normal pressure.", "A real form can lie above another if it is made at high pressure or temperature. DFT can also misrank two forms, as r²SCAN puts rutile above anatase, and hcp Co above bcc.", "The gap in r²SCAN is typically 20 to 30% too narrow, by our tests."], "caution": "The crystal's structure or ground state is in some doubt; see the notes after the results.", "structure": {"cell": {"a": 4.984, "c": 13.443}, "sites": [["Ga", "12c", 0, 0, 0.1446], ["O", "18e", 0.3036, 0, 0.25]], "relaxed_in": "r²SCAN", "starting_structure": "a measured one from the Crystallography Open Database"}, "values": {"refractive_index_at_long_wavelengths": 1.92, "electronic_permittivity": 3.68, "refractive_index_at_589_nm": 1.94, "refractive_index_at_589_nm_by_polarisation": {"across c": 1.95, "along c": 1.93}, "birefringence_at_long_wavelengths": 0.027, "birefringence_at_589_nm": 0.028, "abbe_number": 49, "onset_of_direct_absorption_at_1_per_μm_eV": 4.88, "onset_above_band_gap_eV": 0.25, "onset_of_direct_absorption_at_10_per_μm_eV": 5.69, "direct_absorption_at_589_nm_per_μm": 0, "efficiency_of_an_ideal_solar_cell_0.5_μm_thick_by_direct_absorption_percent": 0.0}, "measured": ["The measured optical gap is about 5.4 eV, from a Tauc plot, at room temperature, by optical transmission, on a film, taken here to be of the form with space group R-3c (Jinno et al., arXiv:2007.03415, 2020).", "The measured electronic permittivity is 3.76, along c, at room temperature, by spectroscopic ellipsometry, on a film (Hilfiker et al., arXiv:2101.06595, 2021).", "The measured electronic permittivity is 3.86, in the basal plane, at room temperature, by spectroscopic ellipsometry, on a film (Hilfiker et al., arXiv:2101.06595, 2021).", "The measured refractive index is 1.938, for light polarised along c, in the long-wavelength limit, at room temperature, by spectroscopic ellipsometry, on a film (Hilfiker et al., Applied Physics Letters, 2021).", "The measured refractive index is 1.965, for light polarised in the basal plane, in the long-wavelength limit, at room temperature, by spectroscopic ellipsometry, on a film (Hilfiker et al., Applied Physics Letters, 2021).", "A measured optical gap includes the effect of vibrations, which usually narrow it, by as much as 1 eV in the widest gaps. The exciton's binding lowers it too, and only some calculations include that. It can lie above a calculated one where the gap is indirect or forbidden, or where it is read from a Tauc plot, which depends on the kind of transition that is assumed.", "An index that is measured with visible or near-infrared light lies above its long-wavelength limit, and the more so the nearer the light is to the gap.", "Measured: electronic permittivity 3.69 (α, corundum).", "Measured on Ga2O3 (R-3c): refractive index 2.01 (film, 269 nm, at 633 nm, spectroscopic ellipsometry).", "Measured on Ga2O3 (R-3c): refractive index 1.96 (film, in the basal plane, spectroscopic ellipsometry).", "Measured on Ga2O3 (R-3c): refractive index 1.94 (film, along c, spectroscopic ellipsometry)."], "ground_state": {"method": "r²SCAN", "program": "dft", "energy_above_hull_meV_per_atom": 18, "magnetic_order": "none"}, "notes_on_the_results": {"notes": ["Every transition is moved up by 1.07 eV, which makes the least direct gap 4.87 eV, as in HSE06. The band gap in HSE06 is 4.63 eV, and without phonons nothing is absorbed between the two.", "The transition across r²SCAN's least direct gap, at Γ, is allowed: its Kane energy 2|p|²/m is 4.6 eV, as a mean over polarisations (6.9 across c and 0.00 along c). That is summed over the 2 transitions within about 0.03 eV of the lowest. Another strong transition lies only 0.06 eV higher, and isn't counted.", "The polarisations' onsets lie close together: their spread, from where one reaches 1 per μm to where all do, is 0.05 eV.", "Up to 12 eV, the mean ε₂, smoothed, has peaks of 4.9 at 9.1 eV and 5.0 at 11.1 eV.", "The onsets share the error of HSE06's gap. In our tests on crystals other than halides to which it gave 4 to 6 eV, HSE06 missed 14 measured band gaps by 0.4 eV on average, nearly always too narrow, and 28 edges of absorption by as much, either way.", "The remaining notes are on the crystal's structure and ground state.", "The crystal lies 18 meV per atom above another structure of this formula, a measured one (COD 2004987) in space group C2/m."]}, "run_times": {"this_property": ["HSE06 single point with band energies (10 atoms, 4×4×4 k-mesh, bands at 1 k-point): 8 s on 16 vCPUs (AMD EPYC).", "r²SCAN single point with independent-particle optics, 2 runs (10 atoms, 6×6×6 k-mesh): 4 s (1 k-point for the optics, 16 empty bands) and 3.7 min (25 empty bands) on 4 vCPUs.", "Together these used 17 vCPU-minutes."]}}